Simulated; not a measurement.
{"formula": "Ag5Au3", "space_group": "I-4m2", "property": "relaxed structure and formation energy", "method": {"name": "r²SCAN", "program": "dft", "known_error": "On alloys and other crystals with few anions or none in our tests, it missed measured formation enthalpies by 0.05 eV per atom and volumes by 1.5% on average. Its competing phases and elements may have used any of our builds. Put on one zero, their energies agreed within 0.13 meV per atom in nine of ten, but about one magnetic run in fifty ended in another state."}, "notes": ["A learned potential took the relaxation's first steps, and DFT finished it. No distortion of lower symmetry was looked for, except any that an order of spins or orbitals brings, so the crystal may be unstable against one.", "The values with spin–orbit coupling rest on a further run, with no atom moved. All the others leave it out.", "The hull is built from a list of measured and predicted phases of these elements, in the same method. Most of those were relaxed by a learned potential and then loosely by DFT, which in a few left the potential's cell as it was.", "In our tests the cohesive energies of 22 transition metals missed by 0.4 eV per atom on average, and a compound carries its elements' errors in proportion.", "The states at the Fermi level are averaged over about 0.1 eV.", "A label such as Ag1 counts that element's sites, in the structure's order.", "The formation energy is relative to fcc Ag and fcc Au.", "Our list of phases has no other structure of this formula, so none was compared."], "structure": {"cell": {"a": 4.103, "c": 16.51}, "sites": [["Ag", "2a", 0, 0, 0], ["Ag", "4e", 0, 0, 0.2503], ["Ag", "4f", 0, 0.5, 0.125], ["Au", "2b", 0, 0, 0.5], ["Au", "4f", 0, 0.5, 0.6258]], "relaxed_in": "r²SCAN", "before_relaxation": {"source": "a calculated one from the Alexandria database", "space_group": "I-4m2", "cell": {"a": 4.202, "c": 16.251}, "sites": [["Ag", "2a", 0, 0, 0], ["Ag", "4e", 0, 0, 0.25], ["Ag", "4f", 0, 0.5, 0.125], ["Au", "2b", 0, 0, 0.5], ["Au", "4f", 0, 0.5, 0.6253]]}}, "values": {"formation_energy_eV_per_atom": -0.068, "energy_above_hull_meV_per_atom": 2, "cohesive_energy_eV_per_atom": 3.14, "band_gap_eV": 0.0, "states_at_fermi_level_per_eV_per_atom": 0.25, "unenhanced_sommerfeld_coefficient_mJ_per_K2_per_mol_of_atoms": 0.59, "density_g_per_cm3": 13.51, "volume_Å3_per_atom": 17.37, "magnetic_order": "none", "formation_energy_with_spin_orbit_eV_per_atom": -0.065, "band_gap_with_spin_orbit_eV": 0.0, "states_at_fermi_level_with_spin_orbit_per_eV_per_atom": 0.25, "dimensions_of_bonding": 3, "is_polar": false, "nearest_neighbours_Å": {"Ag–Au": 2.9}, "neighbours": {"Ag1": "8 Au (4 at 2.90 and 4 at 2.92 Å) and 4 Ag at 2.91 Å [cuboctahedron]", "Ag2": "4 Au at 2.90 Å and 8 Ag (4 at 2.90 and 4 at 2.91 Å) [cuboctahedron]", "Ag3": "6 Au (4 at 2.90 and 2 at 2.91 Å) and 6 Ag at 2.91 Å [cuboctahedron]", "Au1": "8 Ag (4 at 2.90 and 4 at 2.91 Å) and 4 Au at 2.92 Å [cuboctahedron]", "Au2": "10 Ag (8 at 2.90 and 2 at 2.92 Å) and 2 Au at 2.92 Å [cuboctahedron]"}, "lowest_mixture_of_other_formulas": [{"formula": "Ag4Au3", "space_group": "Immm", "share_of_atoms": 0.7, "formation_energy_eV_per_atom": -0.074, "structure_is_from": "Alexandria"}, {"formula": "Ag3Au", "space_group": "Pm-3m", "share_of_atoms": 0.3, "formation_energy_eV_per_atom": -0.059, "structure_is_from": "the Materials Project"}], "energy_above_that_mixture_meV_per_atom": 2}, "notes_on_the_results": {"notes": ["The relaxed crystal is itself among the listed phases, one from Alexandria.", "No lower state came from starting with parallel spins."]}, "run_times": {"relaxation_and_ground_state": ["The learned potential PET-MAD, first guess at the structure, which DFT may not use (8 atoms): 14 s on 4 vCPUs (AMD EPYC).", "r²SCAN single point, 5 runs (8 atoms): from 9 s (243 k-points, light settings) to 24 s (675 k-points) on 4 vCPUs (AMD EPYC), summing to 81 s.", "r²SCAN relaxation (8 atoms, 243 k-points, 4 steps): 18 s on 4 vCPUs (AMD EPYC).", "r²SCAN single point with band energies (8 atoms, 400 k-points, bands at 157 k-points): 39 s on 4 vCPUs (AMD EPYC).", "r²SCAN single point with density of states (8 atoms, 147 k-points, 1,176-point k-mesh for the density of states): 25 s on 4 vCPUs (AMD EPYC).", "r²SCAN+SOC single point with density of states (8 atoms, 147 k-points, 1,176-point k-mesh for the density of states): 23 s on 16 vCPUs (AMD EPYC).", "Together these used 18 vCPU-minutes."]}}